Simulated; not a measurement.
{"formula": "Hf2TiAl", "space_group": "P4/mmm", "property": "optical response and colour of a metal", "method": {"name": "r²SCAN", "program": "dft", "known_error": "In our tests on 21 metals, its reflectance near 633 nm missed the measured one by 4 percentage points in the median, but by 19 to 28 in copper, TiN and AuAl₂, and in an earlier test by 38 in VN."}, "notes": ["The spectrum is that of independent particles, without local fields or spin–orbit coupling. The free electrons' damping isn't calculated, but taken as 0.1 eV. The transitions between bands are smeared by 0.1 eV, and their lifetimes, which would smooth peaks and dips, are left out.", "A reflectance is a flat surface's at normal incidence, and the colour is that of its mirror reflection in daylight. They and ε are means over polarisations. The film is free-standing and has that mean ε, and the sunlight is AM1.5G. The sphere is far smaller than the wavelength, and a value for a range is a mean over photon energy.", "These are the figures of the magnetic order that is given, and can change much with that order. The plasma energy and colour can be far off if the moments are false.", "The lowest plasmon is taken as the first energy at which ε₁ rises through zero with an ε₂ under 2, or under 5 if that zero is sharp. The strongest peak of energy loss can lie far higher. Over 8 eV ε₁ often grazes zero, so the plasmon can be many eV wide, and another zero could have counted. Its energy hasn't been tested against measurement."], "caution": "The crystal's structure or ground state is in some doubt; see the notes after the results.", "structure": {"cell": {"a": 4.266, "c": 4.169}, "sites": [["Hf", "2e", 0, 0.5, 0.5], ["Ti", "1a", 0, 0, 0], ["Al", "1c", 0.5, 0.5, 0]], "relaxed_in": "r²SCAN", "starting_structure": "a calculated one from the Alexandria database"}, "values": {"unscreened_plasma_energy_of_free_electrons_eV": 2.94, "least_unscreened_plasma_energy_over_polarisations_eV": 2.83, "polarisation_of_plasmon_and_onset": "none, as they are those of the mean ε", "lowest_plasmon_eV": 16.52, "interband_onset_eV": null, "reflectance_percent": {"450 nm": 57, "550 nm": 59, "633 nm": 62, "650 nm": 62}, "permittivity_at_633_nm": {"ε1": -5.2, "ε2": 28}, "interband_ε2": {"0.5 eV": 75, "0.75 eV": 62, "1 eV": 52, "1.25 eV": 38, "1.5 eV": 30, "2 eV": 26, "3 eV": 13, "5 eV": 7.2}, "plasmonic_quality_−ε1/ε2_at_633_nm": 0.19, "colour_CIELAB": {"L*": 81, "a*": 2, "b*": 3, "C*": 3}, "sunlight_absorbed_by_an_opaque_piece_percent": 38, "daylight_through_a_10_nm_film_percent": 20, "width_of_hyperbolic_range_eV": 0.0, "absorption_of_a_small_sphere_in_water_um2_per_um3": {"400 to 700 nm": 15, "700 to 1350 nm": 4.1}, "mean_interband_ε2_from_800_to_2500_nm": 50}, "ground_state": {"method": "r²SCAN", "program": "dft", "energy_above_hull_meV_per_atom": 35, "magnetic_order": "antiferromagnetic", "kind_of_order_is_decided_in_this_method": false}, "notes_on_the_results": {"notes": ["The free electrons' plasma energy is 2.94 eV (3.0 across c and 2.8 along c). The mean ε₁ first rises through zero at 0.43 eV, but with an ε₂ of 91 that is too damped to count as a plasmon. The lowest zero that is sharp, or has little loss, is the plasmon at 16.52 eV.", "Up to 8 eV, the mean ε₂ of the transitions between bands has a local peak of 15 at 3.5 eV. It is already over 1 at 0.3 eV, the lowest energy that is looked at, so no onset is given. A clear window, in which it stays under 1 just above the plasmon, is looked for only where the plasmon lies under 5 eV.", "At 633 nm, depending on the polarisation, it reflects 62% across c and 64% along c, a contrast of 2 points.", "Between 0.5 and 5 eV, a small sphere of it in water absorbs with its most prominent peak at 3.15 eV, where its cross-section for each volume is 31 μm² per μm³ and ε is −2.2 + 11i for the polarisation that absorbs most. By 5 eV that cross-section has risen further, to 74. The sphere's plasmon needs ε₁ near −3.5 and a small ε₂.", "From 7.17 eV to 7.68 eV, ε₁ is negative for one polarisation and positive for another, and that is the widest of several such stretches. But to count as hyperbolic it has to be larger in size than ε₂ in both, and no such range is 0.05 eV wide. Within that stretch it comes nearest at 7.36 eV, where ε is −0.97 + 6.2i across c and 0.55 + 6.8i along c.", "The remaining notes are on the crystal's structure and ground state.", "The magnetic order is undecided, since the lowest states are too close to rank with confidence. Only some starts reach its moments, and DFT often gives such a metal moments that the real one lacks, so this one's may not be real."]}, "run_times": {"this_property": ["r²SCAN single point with independent-particle optics (8 atoms, 1,408 k-points, 352-point k-mesh for the optics, 143 bands, k·p interpolation between the k-points, spin-polarised): 2.1 min on 16 vCPUs (AMD EPYC)."]}}